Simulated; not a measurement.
{"formula": "Li3NiCoMnO6", "space_group": "C2", "property": "the optical frequencies, with the atoms that move in each", "method": {"name": "lattice dynamics at Γ, starting from the crystal as relaxed in PBE+U (U = 6.2 eV on Ni, 3.32 eV on Co and 3.9 eV on Mn)", "program": "our DFT code", "run_in": "PBE+U", "as_run": ["Our DFT code calculated the vibrations at Γ by perturbation theory in PBE+U, for the relaxed crystal, in its magnetic order."], "in_general": "The harmonic frequencies at the zone centre of the primitive cell are calculated in the ground state's own method and magnetic order, for a metal or an insulator. They leave out the longitudinal shift, anharmonicity and the rest of the zone, so they can't show that a crystal is stable. Against 15 or more crystals' measurements, r²SCAN's and HSE06's highest frequency was typically 2 or 3% off, more if soft. Our DFT code gives the force constants, or VASP the forces on displaced atoms, from which our own scripts take them. The scripts impose the crystal's symmetry and the acoustic sum rule, and find the modes.", "caveats": ["The real crystal has Ni, Co and Mn mixed on one site. This is an ordered model of it."]}, "notes": ["Our DFT code calculated the vibrations at Γ by perturbation theory in PBE+U, for the relaxed crystal, in its magnetic order."], "structure": {"cell": {"a": 5.024, "b": 8.702, "c": 5.075, "beta": 109.35}, "sites": [["Li", "2a", 0, 0, 0], ["Li", "2a", 0, 0.3356, 0], ["Li", "2a", 0, 0.6727, 0], ["Ni", "2b", 0, 0.1684, 0.5], ["Co", "2b", 0, 0.8352, 0.5], ["Mn", "2b", 0, 0.5019, 0.5], ["O", "4c", 0.2216, 0.6674, 0.7265], ["O", "4c", 0.2472, 0.4919, 0.2771], ["O", "4c", 0.2501, 0.3459, 0.7237]], "relaxed_in": "PBE+U (U = 6.2 eV on Ni, 3.32 eV on Co and 3.9 eV on Mn)", "starting_structure": "a calculated one from the Materials Project"}, "values": {"lowest_optical_vibration_at_Γ_in_cm⁻¹": 175, "highest_vibration_at_Γ_without_the_longitudinal_shift_in_cm⁻¹": 562}, "notes_on_the_results": {"notes": ["Optical vibrations at Γ in cm⁻¹, each with the element that has the largest share of its kinetic energy: 175 (49% Li), 187 (49% Li), 199 (92% Li), 245 (44% Li), 263 (63% Ni), 274 (66% Ni), 296 (59% Li), 309 (59% Li), 322 (74% Li), 324 (58% Li), 333 (71% Li), 353 (50% Li), 357 (46% O), 376 (47% Li), 384 (77% O), 390 (69% O), 392 (57% Li), 414 (56% Li), 431 (91% O), 432 (87% O), 443 (88% O), 455 (91% O), 462 (94% O), 469 (64% O), 472 (64% O), 483 (94% O), 497 (96% O), 503 (97% O), 516 (78% O), 517 (83% O), 537 (98% O), 562 (100% O), 562 (45% O). In a polar crystal these are the transverse frequencies.", "Each element's frequency in cm⁻¹, if one of its atoms moved in every primitive cell, all in step, with the other atoms held, as a root mean square over sites and directions: Li 322, Ni 247, Co 347, Mn 353 and O 447. The root mean square of all the frequencies at Γ, with the three acoustic ones as zero, is 389 cm⁻¹."]}, "run_times": {"this_calculation": ["Our DFT code, PBE+U DFPT Γ-point phonons with their ground state (24 atoms, 75 k-points, spin-polarised): 45 min on 16 vCPUs (AMD EPYC)."]}}